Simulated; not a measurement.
{"formula": "Cs2LiIrCl6", "space_group": "P-3m1", "property": "Mössbauer parameters", "of": {"nucleus": "193Ir"}, "method": {"name": "r²SCAN+rVV10", "program": "dft", "known_error": "These runs use's own PAW data, which differ from the ground state's."}, "notes": ["Spin–orbit coupling is left out, which can move the gradients at and beside Ir. In our tests it moved some heavy elements' by next to nothing, and Bi's in Bi₂Se₃ by over half.", "The remaining notes are on the crystal's structure and ground state.", "In our tests on compounds of Rh, Ir, Pd, Pt or Au with oxygen or a halogen, the gap in r²SCAN+rVV10 was typically 30 to 50% narrower than HSE06's, which may itself be too wide.", "With spin–orbit coupling a gap in r²SCAN+rVV10 is usually too narrow, so it needn't be nearer the real one than the gap without."], "structure": {"cell": {"a": 7.107, "c": 5.963}, "sites": [["Cs", "2d", "1/3", "2/3", 0.247], ["Li", "1a", 0, 0, 0], ["Ir", "1b", 0, 0, 0.5], ["Cl", "6i", 0.1565, 0.8435, 0.7301]], "relaxed_in": "r²SCAN+rVV10", "starting_structure": "a calculated one, made by putting other elements into a structure from the Materials Project or the Crystallography Open Database and relaxing it with the learned potential PET-OMat"}, "values": {"sites": {"Ir": {"isomer_shift_mm_per_s": -2.02, "quadrupole_splitting_mm_per_s": 0.08, "Vzz_1e21_V_per_m2": 0.54, "asymmetry": 0, "Vzz_axis": "along c"}}}, "ground_state": {"method": "r²SCAN+rVV10", "program": "dft", "energy_above_hull_meV_per_atom": 0, "magnetic_order": "none"}, "notes_on_the_results": {"notes": ["The parameters are for atoms at rest. Velocities are for the γ ray of 73 keV. The splitting has the sign of eQVzz, for the ground level's tabulated quadrupole moment Q of +751 mb (Stone, IAEA, INDC(NDS)-0833, 2021).", "By Löwdin's projections in the DFT code, Ir's d orbitals hold 7.67 electrons, and dxy + dx²−y² − (dxz + dyz)/2 − dz² is −0.01, with z along the axis of Vzz. These counts move charge from anions to cations, so they compare only between sites with like neighbours, and to about 0.03 electron. A positive imbalance makes Vzz more positive, but uneven p orbitals, which aren't counted, often outweigh it.", "The isomer shift is against Ir metal, from the density at the nucleus by a straight line that is fitted to the measured shifts of 7 sites. So few sites make the known error itself unsure, and five of them are complex ions, which we calculated in salts of our own choice."]}, "run_times": {"this_property": ["r²SCAN+rVV10 single point with electric field gradients (10 atoms, 189 k-points): 10 s on 4 vCPUs (Intel Xeon).", "r²SCAN+rVV10 single point (10 atoms, 189 k-points): 26 s on 4 vCPUs (Intel Xeon).", "Together these used 2.4 vCPU-minutes."]}}